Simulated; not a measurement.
{"material": "amorphous Si₃₈Al₃₂Y₃₀ oxide", "family": "silicate glasses and oxynitrides", "design": {"base": "Si", "second": "Y", "second_percent": 30, "third": "Al", "third_percent": 32, "fourth": null, "fourth_percent": 0, "nitrogen": 0}, "nominal_atomic_percent": {"Al": 11.9, "O": 62.83, "Si": 14.13, "Y": 11.15}, "method": "The learned potential PET-MAD-S 1.6 cooled 6 melts of about 100 atoms (starting temperature 3800 to 4300 K) at 84 to 95 K/ps, with its pressure corrected to DFT's, to 45% of their starting temperature, and then to 300 K in a few ps. r²SCAN+rVV10 then relaxed each glass's atoms and volume at 0 K. Springs kept the hot anions from pairing. So fast a quench leaves more disorder than a real glass has, and the composition may really crystallise or unmix. VASP then calculated the cells in r²SCAN+rVV10 at one k-point, without spin. A cell counts as relaxed if no force is over 0.15 eV/Å. A learned potential proposes how the ions follow a strain or a field, and directions in which it slides are pinned. That can leave one cell's modulus a fifth too high. The moduli are Voigt's averages, an upper bound. Neighbours are counted within 1.32 times the cation's usual distance to its three nearest anions, and their means are over the cations. The mean bond length averages each kind of bond's median. The formation energy is from the elements' crystals and molecules, whose runs had their own cutoff and k-meshes, with no correction. The electrons' responses are plain r²SCAN's. The spectrum is of independent electrons on a finer mesh, with the empty bands raised by HSE06's shift. Tauc's line is fitted where α is 30,000 to 200,000 per cm, and no gap is given where it ends well below the cells' lowest transitions. The index is at 633 nm, from ε∞ in a finite field, with that spectrum's dispersion.", "check_against_measurements": {"summary": "Against measurements on dense films and bulk glasses of oxides and oxynitrides, this method's mean error, and its root-mean-square error in a change, were: density 1% low and 5% (45 cases); Young's modulus 18% low and 21% (29 cases); index 1% high and 3% (34 cases); dielectric constant κ 3% low and 37% (76 cases); Tauc gap 13% low and 23% (31 cases, and 1 with no value). Over amorphous materials of all sorts, they were 1% high and 2% for 50 bond lengths, and 1% high and 13% for 53 coordination numbers. No formation energy or thermal conductivity was compared.", "properties": {"density": {"bar": "met", "least_change_taken_as_resolved": "12%"}, "Young's modulus": {"bar": "missed, with an error in a change of 21% (23% among films), against a bar of 11% and 64% for predicting no change", "least_change_taken_as_resolved": "26%"}, "refractive index": {"bar": "missed, with an error in a change of 4.1% among films, against a bar of 3.5% and 19% for predicting no change", "least_change_taken_as_resolved": "7%"}, "dielectric constant κ": {"bar": "missed, with an error in a change of 37% (45% among films), against a bar of 15% and 90% for predicting no change", "least_change_taken_as_resolved": "57%"}, "Tauc gap": {"bar": "missed, with an error in a change of 23%, against a bar of 9% and 39% for predicting no change", "least_change_taken_as_resolved": "26%"}, "mean bond length": {"bar": "missed, with an error in a change of 2.7% among films, against a bar of 2% and 22% for predicting no change", "least_change_taken_as_resolved": "4%"}, "mean coordination number": {"bar": "missed, with an error in a change of 13% (15% among films), against a bar of 10% and 69% for predicting no change", "least_change_taken_as_resolved": "17%"}}}, "density_g_per_cm3": {"mean": 3.567, "standard_error": 0.04, "cells": 6}, "youngs_modulus_gpa": {"mean": 101.014, "standard_error": 3.769, "cells": 6}, "refractive_index": {"mean": 1.708, "standard_error": 0.011, "cells": 4}, "static_dielectric_constant": {"mean": 10.466, "standard_error": 0.515, "cells": 4}, "tauc_gap_ev": {"mean": 6.21, "standard_error": 0.066, "cells": 4}, "mean_coordination": {"mean": 4.892, "standard_error": 0.027, "cells": 6}, "mean_bond_length_angstrom": {"mean": 1.958, "standard_error": 0.003, "cells": 6}, "formation_energy_ev_per_atom": {"mean": -3.318, "standard_error": 0.006, "cells": 6}, "reuss_lower_bound_on_youngs_modulus_gpa": 88.727, "neighbours": {"Al": {"O": {"number": 4.296, "median_distance_angstrom": 1.777}}, "O": {"Al": {"number": 0.813, "median_distance_angstrom": 1.777}, "Si": {"number": 0.904, "median_distance_angstrom": 1.631}, "Y": {"number": 1.179, "median_distance_angstrom": 2.333}}, "Si": {"O": {"number": 4.036, "median_distance_angstrom": 1.631}}, "Y": {"O": {"number": 6.597, "median_distance_angstrom": 2.333}}}, "spectrum": {"note": "Near and below the gap it includes the defect states that so fast a quench leaves.", "photon_energy_ev": [5.2, 5.7, 6.2, 6.7, 7.2, 7.7, 8.2, 8.7, 9.2], "epsilon_2": [0.0, 0.009, 0.068, 0.15, 0.412, 0.869, 1.491, 2.043, 2.372]}, "notes_on_the_results": {"remarks": ["HSE06's highest filled and lowest empty levels at Γ, which may be a defect's, lie 5.73, 5.65, 5.79, 5.35 eV apart in the cells. It puts the six levels on each side of the gap 1.17 eV further apart, on average, than r²SCAN does.", "Tauc's line is fitted to the cells' mean r²SCAN spectrum of independent electrons, raised by that much, where α is 30,000 to 200,000 cm⁻¹. α first reaches 10,000 cm⁻¹ at 6.15 eV and 100,000 cm⁻¹ at 7.40 eV.", "The cells' own indices are 1.692, 1.688, 1.716, 1.736, and those cells' mean density is 3.549 g/cm³."]}, "run_times": ["melt and quench on the learned potential PET-MAD-S 1.6 (with VASP's single points, to correct its pressure), 5 runs (97 to 102 atoms): 5,395 to 7,630 s each on 4 vCPUs (AMD EPYC).", "r²SCAN+rVV10 relaxation in VASP, 6 runs (97 to 102 atoms): 314 to 452 s each on 16 vCPUs (AMD EPYC, Intel Xeon).", "r²SCAN response to a field in VASP, 4 runs (97 to 102 atoms): 807 to 1,491 s each on 16 vCPUs (AMD EPYC, Intel Xeon).", "r²SCAN+rVV10 force constants in VASP, 4 runs (97 to 102 atoms): 415 to 678 s each on 16 vCPUs (AMD EPYC, Intel Xeon).", "r²SCAN+rVV10 elastic constants in VASP, 6 runs (97 to 102 atoms): 510 to 1,025 s each on 16 vCPUs (AMD EPYC, Intel Xeon).", "HSE06 levels in VASP, 4 runs (97 to 102 atoms): 199 to 233 s each on 16 vCPUs (AMD EPYC).", "r²SCAN optical spectrum in VASP, 4 runs (97 to 102 atoms): 461 to 1,022 s each on 16 vCPUs (AMD EPYC, Intel Xeon).", "melt and quench on the learned potential PET-MAD-S 1.6 (102 atoms): 6,738 s on 4 vCPUs (AMD EPYC)."]}